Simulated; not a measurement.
{"formula": "PbCu2O2", "space_group": "C2/c", "property": "orbital make-up of the electronic states", "method": {"name": "r²SCAN, with Löwdin's projections of the states", "program": "our DFT code", "known_error": "In our tests on 61 crystals, our DFT code and VASP agreed within 0.05 eV on a centre and 1 point on a share nine times in ten, but another choice of orbitals often changes a share by 10 to 60% of itself, and typically moves a centre by 0.1 eV, or by 0.3 for an early metal's d and 0.7 for a metal's p."}, "notes": ["Our DFT code projects the states on free atoms' orbitals, made orthogonal by Löwdin's method, and our own script averages over energy, so counts and shares are approximate.", "A shell's centre is the mean energy of the middle 80% of its filled states, over all its element's atoms, and its marks are the means around their 10% and 90% points. Its count includes its share of the bonds, so a formally empty shell has one too.", "What a shell has below the lowest energy that is counted, as in the 2s bands of N, O and F, is left out, so its count can be short.", "Energies are from the valence-band top, and states are counted down to −12 eV, or −17 for Pb 6s. A shell may have gaps between its marks, so its centre is a mean and needn't be a level. Weight in a distant band can pull a mark far out, and the centre too.", "The shares of the highest filled and the lowest empty state are means over any states that are degenerate with them. Those within 0.3 eV can differ, since a flatter band nearby can outweigh that state.", "The rest of the states lies in shells that aren't named, such as most elements' outer s, or in no orbital, as between the atoms. Most metals' empty p shells aren't projected on, so their neighbours' counts and shares take in part of that weight.", "These states are calculated without spin–orbit coupling, which would split Pb 6p.", "The remaining notes are on the crystal's structure and ground state.", "r²SCAN binds monovalent Cu in oxides too weakly against divalent Cu and the metal, by about 0.1 eV for each Cu atom in our test against measurement. So it makes Cu₂O unstable against CuO and Cu, though the real one is stable.", "r²SCAN puts Cu's and Ag's filled d levels too high, so such a compound's gap is typically 0.8 to 1.5 eV too narrow, and can close.", "With spin–orbit coupling a gap in r²SCAN is usually too narrow, so it needn't be nearer the real one than the gap without."], "values": {"filled_shells": {"Pb 6s": {"electrons_per_atom": 1.7, "centre_eV": -7.0, "lower_mark_eV": -9.0, "upper_mark_eV": -2.1}, "Pb 6p": {"electrons_per_atom": 1.2, "centre_eV": -4.09, "lower_mark_eV": -6.5, "upper_mark_eV": -0.9}, "Cu 3d": {"electrons_per_atom": 9.6, "centre_eV": -1.71, "lower_mark_eV": -3.7, "upper_mark_eV": -0.7}, "O 2p": {"electrons_per_atom": 5.1, "centre_eV": -4.42, "lower_mark_eV": -6.7, "upper_mark_eV": -1.1}}, "shares_within_0.3_eV_of_the_valence_band_top_percent": {"Cu 3d": 64, "O 2p": 20, "Pb 6s": 2, "Pb 6p": 2, "the rest": 12}, "shares_within_0.3_eV_of_the_conduction_band_bottom_percent": {"Pb 6p": 70, "Cu 3d": 10, "O 2p": 4, "Pb 6s": 1, "the rest": 15}, "shares_of_the_highest_filled_state_percent": {"Cu 3d": 63, "O 2p": 24, "Pb 6s": 1, "Pb 6p": 1, "the rest": 11}, "shares_of_the_lowest_empty_state_percent": {"Pb 6p": 72, "Cu 3d": 12, "the rest": 16}}, "structure": {"cell": {"a": 8.125, "b": 8.349, "c": 6.013, "beta": 132.51}, "sites": [["Pb", "4e", 0, 0.3769, 0.25], ["Cu", "4a", 0, 0, 0], ["Cu", "4c", 0.25, 0.25, 0], ["O", "8f", 0.1709, 0.1803, 0.2074]], "relaxed_in": "r²SCAN", "starting_structure": "a measured one from the Crystallography Open Database"}, "ground_state": {"method": "r²SCAN", "program": "our DFT code", "energy_above_hull_meV_per_atom": 15, "magnetic_order": "none"}, "run_times": {"this_property": ["Our DFT code, r²SCAN single point with density of states (10 atoms, 252 k-points, 1,872-point k-mesh for the density of states): 25 s on 16 vCPUs (AMD EPYC)."]}}